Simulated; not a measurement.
{"film": "amorphous InGaZnO₄ of low density (5.53 g/cm³)", "defect": "one or two trapped holes", "series": "Trapped holes in amorphous InGaZnO₄ of low density (5.53 g/cm³), from site to site", "method": "Plane-wave PAW DFT in our DFT code, at the one k-point (¼, ¼, ¼) and at the film's own fixed lattice. r²SCAN found the structures, with the middle of a smooth cutoff at 330 eV in the searches and then at 540 eV. HSE06, DD-PBE0 and HISS are single points at those structures, at 510 eV. DD-PBE0 has 1/ε∞ = 0.292 of exact exchange, by the film's calculated ε∞, and HISS is a double range-separated hybrid. An even number of electrons was relaxed without spin, and then tested for a lower magnetic state in r²SCAN, but not in the hybrids. \"HSE06, relaxed\" is no single point, but has each structure converged again in HSE06. At each charge DFT relaxed starting structures about the site. Where a first round of those gave a form of the wanted sort, with an even number of electrons, a learned potential proposed more. The lowest form of that sort was taken, which needn't be the lowest in the cell. Where hops were searched, it then settled, step by step, into any lower minimum that it reaches with its charge kept, either over less than 0.2 eV or, if that minimum is no hop away, by a way no higher than its lowest hop. The film wasn't annealed about it. No atom comes or goes, and charge 0 is the perfect film. At +2 two O are bonded, as a peroxide. The first starts lay within about 3.5 Å of the chosen O, and were followed wherever they relaxed to. At +1 one hole is trapped, within 4.2 Å of the chosen O, and may lie on other atoms. A single hole counts as trapped if two atoms have at least 0.45 of its spin in r²SCAN, by Hirshfeld's moments. r²SCAN tends to spread a hole, and to distort the film too little about it. It may find none where a hybrid would, and the hybrids' single points may bind one too weakly. That, or a missed form, would make the correlation energy U too low. So a hole was also relaxed in HSE06 directly, with the metals pushed back from one O near the defect, and the spin set there. It began from r²SCAN's lowest minimum, or from the form with no hole, and r²SCAN's starts may include its result. In \"HSE06, relaxed\", levels and comparisons between sites take the lower of the two forms, unless that hole went over 4.2 Å away. Where it's over 0.1 eV the lower, those comparisons leave out the other methods' values that involve this charge, as a film's means always do. They leave out those values in every method where HSE06's hole didn't stay at the defect, and r²SCAN's lies over 0.2 eV above one that spread or went elsewhere. A formation energy has the Fermi level at the same method's conduction edge and has Kumagai and Oba's correction for a charge's images. A level (q/q′) is the Fermi level at which those charges' lowest forms tie. Unless they say otherwise, levels are counted from the same method's conduction edge in the perfect cell, with its atoms at rest, so a positive one is in the band. The valence edge is that cell's highest filled level, and a level under it means that the holes would rather be in the band. Two charges' forms may lie at different places, and what is calculated from both then includes the energy of that move. The edges are from a 2×2×2 mesh through Γ. Electrons that spread over more than a quarter of the atoms are the band's, and give no value. Atoms' charges and spins, lengths and harmonic wavenumbers are r²SCAN's, the last with all but the defect's own atoms held. A free energy adds the ideal gases, those atoms' modes and an O₂'s spin states, less the chosen O's three modes for each O of the film that those atoms include or replace, and no other change in the film's vibrations or edges. To see whether the glass itself had relaxed, each of r²SCAN's forms was undone and relaxed, which can miss a gain. A form one hop away wasn't, and may include one. It's the end of a hop that was recorded, and others may end lower. In, Ga and Zn count as bonded to O, F or N within 2.65, 2.35 and 2.5 Å, and to Cl within 0.35 more. Two anions are bonded within 2.1 Å, or 2.3 with Cl. A metal's count of O leaves out an added O₂. Its bond to O is broken or made if it passes that length by 0.15 Å on both sides. Coordinates are in Å from the middle of the defect's anions, or from the O that has most of a lone hole, as are a form's distances to the chosen site and to other forms. The film's change leaves out any atom that is added or taken out, with its bonds.", "film's_making": "The film is modelled by 8 cubic, periodic and stoichiometric cells of 168 atoms, with no surface and no hydrogen of their own. A learned potential cooled each from a melt, at 10 K/ps from 1,900 to 700 K, in a swollen box that it then released, which left it less dense, with wider voids. r²SCAN relaxed the cells to zero pressure, though a cube keeps a shear stress of about 1 GPa, and aged them: it put a vacancy (neutral, and +2) or a proton at each O, or a hydride beside each metal atom, relaxed, undid that and relaxed again, and kept any form that was over 0.04 eV lower with no O–O or metal–metal bond. A wider search can still find lower ones. A sputtered or ALD film isn't made so, and its structure may differ.", "known_errors": "At 30 sites of ten such defects in three compositions, r²SCAN's search was repeated with up to twice the starts and other random shakes. Of their 55 forms, 51 kept their energy within 0.05 eV. The other four differed by 0.3 to 0.5 eV (20 to 35% of r²SCAN's mean gap), two each way, so a search can miss a lower form. In cells four times as large, relaxed again in r²SCAN at the lower cutoff and with no new search, 55 formation energies moved by 0.13 eV, and 39 levels by 0.12 (root mean squares; both about 9% of that gap). Those of charged added O, of two holes and of two trapped electrons moved by up to 0.5. One lone hole spread further there. At the same structures, 16 r²SCAN levels differed in VASP by 0.04 eV, and 47 formation energies by 0.08 (root mean squares; 3 and 6% of that gap). From each method's conduction edge, 27 two-electron levels of added O, and of N, F or Cl in an O's place, lay on average 0.60 eV higher in r²SCAN than in the RPA with G₀W₀'s edge, and 0.42 higher in HSE06 (20 and 14% of G₀W₀'s gap). DD-PBE0's and HISS's differed from the RPA's by 2 and 4% of it (root mean squares).", "lab_check": "No energy or level of this defect in an amorphous film was compared with a measurement, so those and their trends with composition are unchecked. We found no sound measured energy of a peroxide of In, Ga or Zn. In crystals, the enthalpies of making Li₂O₂, SrO₂ and BaO₂ from their metals' oxides and O₂ were compared with measured ones, at 298 K and with r²SCAN's harmonic modes. HSE06's were too high by 0.29 eV for each added O (a root mean square; 49% of their size), which misses our bar of 0.2 eV, DD-PBE0's by 49%, HISS's by 41% and r²SCAN's by 27%. HSE06's changes between metals were off by 17% of the measured changes, within our bar of 50%. In crystalline β-Ga₂O₃ a spin resonance is put down to a hole that traps itself on one O, though that is disputed. r²SCAN's search found none there, which is a miss. HSE06's direct relaxation was added after that, and so doesn't count, but traps one, with its level 0.14 eV (3% of the gap) over the valence edge. HSE06's gap of amorphous InGaZnO₄ is 21% under measured ones, and DD-PBE0's and HISS's are 8 to 9% over.", "cell": {"atoms": "In24 Ga24 Zn24 O96", "side_Å": 13.11, "film's_density_g/cm³": 5.53}, "site": "cell 1, site 144, an O that was chosen for having the largest share of its cell's highest filled level in r²SCAN", "that_O_in_the_perfect_film": {"its_metals_(and_how_many_O_each_has)": "Zn at 1.92 Å (4 O), Zn at 1.93 Å (4 O), Zn at 2.03 Å (4 O), In at 2.13 Å (6 O)", "Bader_charge_e": -1.28, "electron's_potential_energy_over_the_mean_at_O_eV": 0.35, "atoms_within_3.5_Å_of_it_xyz": "O 0.00 0.00 0.00; Zn 1.54 -1.07 0.43; Zn -0.20 0.88 1.71; Zn 0.04 1.51 -1.36; In -0.89 -1.34 -1.39; O -1.56 0.60 -2.13; O 0.78 -2.52 -0.67; O 0.02 2.77 0.04; O 2.80 0.40 0.10; O -2.19 0.59 1.94; O -2.49 -1.79 -0.03; O 0.78 -0.34 3.06; O 1.68 1.57 -2.45; Ga -3.24 -0.43 0.89; Ga 2.98 0.54 -1.68"}, "cell's_gap_eV": {"r²SCAN": 1.36, "HSE06": 2.53, "DD-PBE0": 3.64, "HISS": 3.42, "HSE06, relaxed": 2.61}, "calculated_static_permittivity_in_the_correction": 11.0, "charges": [{"charge": "+2", "starting_structures": "43, of which 8 shared their charge with a band, or had no bond to hold it", "it_is": "a peroxide ion", "bonds": ["O–O at 1.506 Å"], "its_anions": [{"atom": "O", "its_metals_(and_how_many_O_each_has)": "Zn at 1.94 Å (4 O), Zn at 2.12 Å (5 O)", "Bader_charge_e": -0.66}, {"atom": "O", "its_metals_(and_how_many_O_each_has)": "Zn at 2.01 Å (4 O), Zn at 2.08 Å (4 O), In at 2.42 Å (6 O)", "Bader_charge_e": -0.73}], "from_the_chosen_site_Å": 1.06, "film's_change": {"furthest_move": "O by 1.02 Å", "move_over_0.5_Å": "4 O, 1 Zn, 1 Ga and 1 In", "bonds_broken": "3 In–O, 2 Ga–O and 2 Zn–O", "bonds_made": "2 In–O, 1 Ga–O and 1 Zn–O"}, "atoms_within_3.5_Å_xyz": "O 0.03 0.73 -0.17; O -0.03 -0.73 0.17; Zn -0.18 -0.38 2.15; Zn -0.01 0.78 -2.11; Zn -1.14 1.99 1.07; Zn 1.70 -1.89 0.31; O -1.48 -0.50 -2.21; O 2.84 -0.41 0.01; In -0.82 -2.35 -1.45; O 0.15 1.52 2.59; O -2.08 -0.74 2.22; O 1.79 0.33 -2.83; O -2.72 2.06 -0.25; Zn -3.06 0.57 -1.57", "its_own_atoms'_wavenumbers_cm⁻¹": [809, 507, 406, 350, 246, 192], "formation_energy_eV": {"r²SCAN": 3.51, "HSE06": 3.8, "DD-PBE0": 4.73, "HISS": 4.59, "HSE06, relaxed": 3.84}, "of_which_the_images'_correction_in_r²SCAN_eV": 0.49}, {"charge": "+1", "starting_structures": "12, of which 12 spread the hole over many atoms", "no_form_in_r²SCAN": "r²SCAN found none here.", "the_hole_as_it_relaxed_in_HSE06_directly,_with_that_method's_lengths_and_spins": {"atoms_with_at_least_0.1_of_the_hole's_spin": [{"atom": "O", "its_metals_(and_how_many_O_each_has)": "Zn at 1.88 Å (4 O), Zn at 2.01 Å (5 O), Zn at 2.12 Å (4 O), In at 2.15 Å (6 O)", "spin": 0.32}, {"atom": "O", "its_metals_(and_how_many_O_each_has)": "Zn at 1.90 Å (4 O), Zn at 2.06 Å (4 O), In at 2.17 Å (5 O), In at 2.21 Å (6 O)", "spin": 0.17, "from_the_first_Å": 2.61}, {"atom": "Zn", "spin": 0.15, "from_the_first_Å": 1.88}, {"atom": "O", "its_metals_(and_how_many_O_each_has)": "Ga at 1.83 Å (4 O), Zn at 1.91 Å (4 O), Zn at 1.92 Å (4 O)", "spin": 0.14, "from_the_first_Å": 2.67}], "from_the_chosen_site_Å": 0.16, "from_the_other_charges'_forms_Å": {"+2": 1.1}, "film's_change": {"furthest_move": "Zn by 0.16 Å"}, "formation_energy_eV": {"HSE06, relaxed": 2.37}}}], "levels_from_the_conduction_edge_eV": {"(+2/0)": {"r²SCAN": -1.76, "HSE06": -1.9, "DD-PBE0": -2.37, "HISS": -2.3, "HSE06, relaxed": -1.92}, "(+2/+1)": {"HSE06, relaxed": -1.47}, "(+1/0)": {"HSE06, relaxed": -2.37}}, "those_levels_over_the_valence_edge_eV": {"(+2/0)": {"r²SCAN": -0.4, "HSE06": 0.64, "DD-PBE0": 1.28, "HISS": 1.12, "HSE06, relaxed": 0.69}, "(+2/+1)": {"HSE06, relaxed": 1.14}, "(+1/0)": {"HSE06, relaxed": 0.24}}, "correlation_energy_U,_the_second_electron's_level_less_the_first's_eV": {"HSE06, relaxed": -0.9}, "notes": ["In r²SCAN the level (+2/0) is under the valence edge, so that charge's holes would rather be in the band."], "note_on_the_runs": "A run of rough relaxations has up to four, with the time of all and the steps of the longest.", "run_times": ["rough r²SCAN relaxations of a search, in our DFT code, 30 runs (168 atoms): 155 to 3,008 s each on 4 vCPUs (AMD EPYC, Intel Xeon).", "relaxations with a learned potential, and not DFT (168 atoms): 11 s on one shared H100.", "r²SCAN relaxation and single point, in our DFT code (168 atoms): 325 s on 8 vCPUs (AMD EPYC).", "single points in HSE06, DD-PBE0, HISS, with the search for lower states, in our DFT code (168 atoms): 41 s on one H100.", "HSE06 relaxation and single point, in our DFT code, 2 runs (168 atoms): 23 to 61 s each on one H100.", "r²SCAN force constants by finite differences, in our DFT code, 2 runs (168 atoms): 449 to 1,015 s each on 8 vCPUs (Intel Xeon).", "r²SCAN relaxation and single point, in our DFT code (168 atoms): 12 s on one H200.", "rough r²SCAN relaxations of a search, in our DFT code (168 atoms): 42 s on 8 vCPUs (AMD EPYC).", "single points in HSE06, DD-PBE0, HISS, with the search for lower states, in our DFT code (168 atoms): 39 s on one H200.", "HSE06 relaxation and single point, in our DFT code (168 atoms): 20 s on one H200.", "single points in r²SCAN, HSE06, DD-PBE0, HISS, with the search for lower states, in our DFT code (168 atoms): 120 s on one H200.", "single points in HSE06, with the search for lower states, in our DFT code (168 atoms): 39 s on one H200."]}